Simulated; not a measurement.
{"formula": "AuIn5S8", "space_group": "F-43m", "property": "lattice thermal conductivity", "of": {"temperature_K": 300}, "method": {"name": "the phonons' Boltzmann equation with three-phonon, four-phonon and isotope scattering, and wave-like tunnelling between branches, on forces from r²SCAN", "program": "The DFT code, phono3py 4.13 and FourPhonon 1.3, with our own scripts for the force constants", "known_error": "In our tests near 300 K, some in PBEsol, crystals that were too anharmonic for this method or had imaginary modes came out at 0.3 to 4 times the measured value."}, "notes": ["The crystal is taken as perfectly ordered, and any mixing of its elements on one kind of site, as in a solid solution, would usually lower the conductivity, and greatly if their masses differ widely.", "An element's sites are numbered in the order in which the structure lists them.", "Wavevectors q are in the reciprocal axes of the conventional cell.", "The values leave out spin–orbit coupling.", "The remaining notes are on the crystal's structure and ground state.", "The ground state's two gaps alone don't show whether spin–orbit coupling has inverted the bands."], "caution": "Some of these results are doubtful; see the notes after them.", "structure": {"cell": {"a": 10.857}, "sites": [["Au", "4a", 0, 0, 0], ["In", "4c", 0.25, 0.25, 0.25], ["In", "16e", 0.6305, 0.6305, 0.6305], ["S", "16e", 0.3838, 0.3838, 0.3838], ["S", "16e", 0.8684, 0.8684, 0.8684]], "relaxed_in": "r²SCAN", "starting_structure": "a calculated one from the Alexandria database"}, "values": {"conductivity_W_per_m_K": null}, "ground_state": {"method": "r²SCAN", "program": "dft", "energy_above_hull_meV_per_atom": 22, "magnetic_order": "none"}, "notes_on_the_results": {"notes": ["The conductivity isn't settled, since at 300 K the calculated widths of its phonons are on average 12.3% of their frequencies, and we trust this perturbation theory only up to 8%. Without four-phonon scattering, whose calculated rates are unsure once they are so high, the mean width would be 7.5%. The fitted force constants give no imaginary phonon.", "The solution itself came to 0.55 W/(m K), as a mean over directions. That and the figures below may be far off, and count as no values. In our tests, crystals that were too anharmonic mostly came out at 0.4 to 0.9 times their measured conductivities, but CuI at 4 times. The force constants were fitted to the forces in 56 randomly displaced supercells, without the long-range forces of Born charges, for which the crystal's gap in r²SCAN is too narrow.", "The heat capacity is 1.67 MJ/(m³ K). In displacements as large as classical thermal motion's, the cubic forces are 20% of the harmonic ones. The strongest bonds set that figure, which says little of a loosely held atom. Over all the modes, most of which carry little heat, the phonons' widths are on average 12.3% of their frequencies, and would be 7.5% without four-phonon scattering. Four-phonon collisions make 13% of the scattering of those that carry the heat.", "Half of the heat is carried by phonons below 99 cm⁻¹, and nine tenths below 238, in a spectrum that reaches 366. Half is carried by free paths of over 1.3 nm, in modes that hold 7.7% of the heat capacity. Half is carried by phonons that are faster than 1.3 km/s, and half by those that live longer than 0.99 ps. These medians follow whichever modes still carry the heat, so more scattering can raise them.", "By frequency, in steps of 50 cm⁻¹ from zero, the shares of the heat are 11, 40, 24, 8, 10 and 6%, with 1% above 300. By branch, counted from the lowest at each wavevector, the first 6 carry 3, 3, 3, 2, 4 and 6%, and the other 36 together 79%.", "These are the 8 modes with the largest shares of the heat on this mesh of 729 wavevectors, each with its number of equivalent wavevectors, its frequency, speed and lifetime, and their joint share: branch 11 at q = (4/9, 2/9, 2/9), ×24, 82 cm⁻¹, 3.7 km/s, 1.5 ps, 3.1%; branch 11 at q = (5/9, 1/3, 1/9), ×48, 91 cm⁻¹, 2.5 km/s, 1.3 ps, 2.3%; branch 11 at q = (5/9, 1/9, 1/9), ×24, 81 cm⁻¹, 2.5 km/s, 2.5 ps, 2.3%; branch 14 at q = (2/3, 4/9, 2/9), ×48, 112 cm⁻¹, 2.1 km/s, 1.6 ps, 2.2%; branch 3 at q = (1/9, 1/9, 1/9), ×8, 25 cm⁻¹, 3.2 km/s, 2.1 ps, 1.7%; branch 12 at q = (4/9, 4/9, 2/9), ×24, 99 cm⁻¹, 2.8 km/s, 1.4 ps, 1.6%; branch 9 at q = (4/9, 2/9, 0), ×24, 72 cm⁻¹, 3.2 km/s, 1.00 ps, 1.5%; branch 11 at q = (2/3, 2/9, 0), ×24, 91 cm⁻¹, 2.5 km/s, 1.4 ps, 1.3%. The modes nearest Γ also stand for the longer waves that the mesh misses, so their shares, and those of the lowest frequencies, depend on the mesh.", "It would be 10% higher without four-phonon scattering, the same with one isotope of each element, and the same by relaxation times. Tunnelling between modes gives 42% of it, or 0.23 W/(m K), which is left out of the shares of the heat above. In grains of 100 nm, whose walls scatter every phonon, it is 0.54 W/(m K), or 98% as much. That includes 0.23 W/(m K) of tunnelling, which was calculated again with the walls' scattering added to the modes' widths. Of the heat in those grains, tunnelling aside, half is carried below 100 cm⁻¹ and nine tenths below 239, and the lowest three branches carry 8%. Tunnelling isn't calculated again for the mean values without four-phonon scattering and with one isotope of each element, but is held at 0.23 W/(m K).", "By the fitted force constants, the lowest optical mode at Γ is 38 cm⁻¹, with 73% of its kinetic energy on Au and 18% on In (17% on In2); and the lowest mode of the waves that double the cell, at L, is 22 cm⁻¹, moving the atoms mostly across the wavevector, with 70% of its kinetic energy on Au and 22% on In (21% on In2). Under 40 cm⁻¹ the fit can be off by tens of cm⁻¹, and can hide a weak instability. A mode can be low because its atoms are heavy, so these shares needn't show which atom is held most loosely.", "At 300 K its phonons are strongly damped. Heat then also shifts their frequencies, which is left out, and can change the value by a third or more.", "A separate calculation of its harmonic spectrum, by frozen waves, found no imaginary mode at its own wavevectors.", "The remaining notes are on the crystal's structure and ground state.", "In r²SCAN, a gap as narrow as this crystal's is often half the real one, or less."]}, "run_times": {"this_property": ["Drawing of randomly displaced supercells: 1 s on 4 vCPUs (AMD EPYC).", "r²SCAN single point, 60 runs: from 14 s (56 atoms, 16 k-points) to 84 s (70 atoms, 36 k-points) on 16 vCPUs, summing to 32 min.", "phono3py and FourPhonon, phonon Boltzmann transport with three-phonon scattering and randomly sampled four-phonon processes, after a fit of force constants to given forces (14 atoms, 729 three-phonon q-points): 2.3 min on 16 vCPUs (AMD EPYC).", "Together these used 9.1 vCPU-hours."]}}